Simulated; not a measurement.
{"formula": "Lu2MoO6", "space_group": "C2/c", "property": "Seebeck coefficient against doping and temperature", "of": {"carriers": "holes"}, "method": {"name": "Boltzmann equation at a constant relaxation time, on HSE06's bands with spin–orbit coupling, as our own script fitted them to its levels and r²SCAN's", "program": "The DFT code and BoltzTraP2 26.3.1", "known_error": "In our only tests with gaps over 1 eV in r²SCAN, on three oxides and TiCoSb, whose gaps reach 2.2 eV, it fell short of all 14 measured coefficients, typically by a third. Our checks add no k-points between the lines that a note describes, so a value can occasionally be off by several times what they show, above all where many bands cross near an edge, as in a supercell."}, "notes": ["Each mass is that of one parabolic band with as many holes and the same conductivity or Seebeck coefficient.", "While one sign of carrier conducts, the coefficient depends on how the relaxation time changes with energy, and not on its length. The second set of values has scattering in proportion to the density of states, which in doped crystals missed measurements by more, nearly always falling short, and sometimes had the wrong sign.", "The highest power factor is sought among the dopings of 10¹⁷ to 10²¹ per cm³ that give the coefficient the carriers' own sign, and leave the Fermi level within 0.5 eV of the gap.", "Doping only moves the Fermi level in the static crystal's bands, which is crude at 10²¹ per cm³. Phonon drag and polarons are left out, and whether the crystal can be so doped or so heated isn't calculated.", "The remaining notes are on the crystal's structure and ground state.", "The gap in r²SCAN is typically 20 to 30% too narrow, by our tests."], "caution": "Some of these results are doubtful; see the notes after them.", "values": {"net_doping_per_cm3": [1e+18, 1e+19, 1e+20, 1e+21], "seebeck_coefficient_microvolt_per_K": {"300 K": [655, 456, 255, 37], "600 K": [684, 486, 286, 74], "900 K": [707, 508, 308, 105]}, "seebeck_coefficient_with_scattering_by_density_of_states_microvolt_per_K": {"300 K": [690, 491, 290, 58], "600 K": [711, 512, 311, 82], "900 K": [718, 520, 319, 97]}, "seebeck_coefficient_by_axis_microvolt_per_K": {"best conducting": {"300 K": [655, 457, 255, 37], "600 K": [684, 486, 286, 73], "900 K": [706, 508, 308, 104]}, "second": {"300 K": [null, null, null, null], "600 K": [null, null, null, null], "900 K": [null, null, null, null]}, "third": {"300 K": [null, null, null, null], "600 K": [null, null, null, null], "900 K": [null, null, null, null]}}, "conductivity_over_relaxation_time_1e18_per_ohm_m_s": {"300 K": [0.013, 0.13, 1.3, 12], "600 K": [0.012, 0.12, 1.2, 11], "900 K": [0.011, 0.11, 1.1, 10]}, "conductivity_over_relaxation_time_by_axis_1e18_per_ohm_m_s": {"best conducting": {"300 K": [0.039, 0.39, 3.8, 35], "600 K": [0.036, 0.36, 3.6, 33], "900 K": [0.034, 0.34, 3.4, 30]}, "second": {"300 K": [null, null, null, null], "600 K": [null, null, null, null], "900 K": [null, null, null, null]}, "third": {"300 K": [null, null, null, null], "600 K": [null, null, null, null], "900 K": [null, null, null, null]}}, "fermi_level_below_the_valence_band_top_eV": {"300 K": [-0.15, -0.09, -0.03, 0.1], "600 K": [-0.33, -0.21, -0.08, 0.11], "900 K": [-0.51, -0.34, -0.15, 0.1]}, "conductivity_mass_in_electron_masses": {"300 K": [2.2, 2.2, 2.2, 2.4], "600 K": [2.3, 2.3, 2.3, 2.6], "900 K": [2.5, 2.5, 2.5, 2.7]}, "seebeck_mass_in_electron_masses": {"300 K": [3.5, 3.5, 3.3, 1.2], "600 K": [2.2, 2.2, 2.1, 1.3], "900 K": [1.7, 1.7, 1.7, 1.3]}, "highest_power_factor_over_relaxation_time_1e10_W_per_m_K2_s": {"300 K": 9.5, "600 K": 12, "900 K": 15}, "doping_at_that_power_factor_per_cm3": {"300 K": 2e+20, "600 K": 3e+20, "900 K": 4e+20}, "seebeck_coefficient_at_that_power_factor_microvolt_per_K": {"300 K": 188, "600 K": 189, "900 K": 186}, "gap_of_these_bands_eV": 3.17}, "structure": {"cell": {"a": 16.21, "b": 10.865, "c": 5.258, "beta": 108.73}, "sites": [["Lu", "4e", 0, 0.1055, 0.25], ["Lu", "4e", 0, 0.638, 0.25], ["Lu", "8f", 0.1663, 0.1164, 0.8761], ["Mo", "8f", 0.1553, 0.3616, 0.4375], ["O", "8f", 0.0706, 0.2338, 0.58], ["O", "8f", 0.0795, 0.4705, 0.487], ["O", "8f", 0.0913, 0.0207, 0.0793], ["O", "8f", 0.1065, 0.2809, 0.1261], ["O", "8f", 0.2281, 0.2961, 0.7456], ["O", "8f", 0.2384, 0.4493, 0.3623]], "relaxed_in": "r²SCAN", "starting_structure": "a calculated one from the Materials Project"}, "ground_state": {"method": "r²SCAN", "program": "dft", "energy_above_hull_meV_per_atom": 0, "magnetic_order": "none"}, "notes_on_the_results": {"notes": ["The bands are r²SCAN's, corrected by a fit to HSE06's own levels at 36 k-points. Near the edges the fit misses a point that is left out of it by about 3 meV, on average.", "The bands have a gap of 3.17 eV, against a gap of 1.98 eV in r²SCAN with spin–orbit coupling.", "Within 0.3 eV of their top, the valence bands have maxima at Γ (one valley) and at Γ (one valley, 0.29 eV lower).", "The sums count the calculated bands' states within 1.2 eV of the band edges, with BoltzTraP2's limit on the Fermi function's argument (fd._FD_XMAX) set to 60. For the second set, our script finds the mean squared velocity at each energy in bins of 0.005 meV, on up to eight randomly shifted k-meshes.", "BoltzTraP2 interpolated the bands from 1,003 k-points that symmetry leaves distinct, and misses further points near the edges by about 1 meV. The crystal's lattice planes lie up to 8.9 Å apart, so each k-point near a band edge was put on a line of 16 across the zone, at right angles to those planes. As a check, the sums were repeated with lines of half as many, with other random shifts. That changes the given tables of Seebeck coefficients and conductivities by 5% or less, with a coefficient's size taken as at least 86 μV/K and at most 500. Any that it changes by over 5%, or doesn't give, is null, as is an axis's coefficient wherever its conductivity is. So is any mass or power factor that rests on one, or itself changes by over 10%, or whose best doping isn't settled. The values along an axis are null wherever it conducts under 2% as well as the best, since the fit's errors of a few meV can exceed the bands' own dispersion along it.", "The values without an axis are for grains of all orientations side by side. In so low a symmetry the axes are the conductivity's principal ones, which are found anew at each doping and temperature. It can conduct under 5% as well along the second and along the third as it does at best, so the coefficient there is of little use.", "The remaining notes are on the crystal's structure and ground state.", "Learned potentials relaxed some other structures of this formula and put them higher, and DFT didn't calculate them, so one may still be lower."]}, "run_times": {"this_property": ["r²SCAN+SOC single point with band energies, 4 runs (36 atoms, 30 k-points): from 39 s (bands at 6 k-points) to 1.7 min (bands at 35 k-points) on 16 vCPUs, summing to 4.6 min.", "Gaussian-process model of a hybrid's correction to the bands, 3 runs: 1 to 2 s each on 4 vCPUs (AMD EPYC), summing to 5 s.", "HSE06+SOC single point with band energies, 5 runs (36 atoms, 12 k-points, bands at 6 k-points, light settings): 5.8 to 21 min each on 8 vCPUs, summing to 72 min.", "r²SCAN+SOC single point with band energies, 23 runs (36 atoms, 30 k-points): from 63 s (bands at 41 k-points) to 9.5 min (bands at 40 k-points) on 16 vCPUs (Intel Xeon), summing to 61 min.", "BoltzTraP2, band interpolation and Boltzmann transport, 2 runs (36 atoms, 19 bands): 18 s (491 irreducible k-points) and 22 s (1,003 irreducible k-points) on 4 vCPUs (Intel Xeon).", "BoltzTraP2, band interpolation and search for valleys (36 atoms, 19 bands, 80 irreducible k-points): 3 s on 4 vCPUs (Intel Xeon).", "Together these used 27 vCPU-hours."]}}